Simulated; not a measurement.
{"formula": "Ta6RhIr5", "space_group": "Immm", "property": "Mössbauer parameters", "of": {"nucleus": "193Ir"}, "method": {"name": "r²SCAN", "program": "dft", "known_error": "These runs use's own PAW data, which differ from the ground state's."}, "notes": ["Spin–orbit coupling is left out, which can move the gradients at and beside Ta and Ir. In our tests it moved some heavy elements' by next to nothing, and Bi's in Bi₂Se₃ by over half."], "caution": "Some of these results are doubtful; see the notes after them.", "structure": {"cell": {"a": 4.056, "b": 7.679, "c": 12.169}, "sites": [["Ta", "4g", 0, 0.2497, 0], ["Ta", "8l", 0, 0.2501, 0.3332], ["Rh", "2b", 0, 0.5, 0.5], ["Ir", "2c", 0.5, 0.5, 0], ["Ir", "4i", 0, 0, 0.1657], ["Ir", "4j", 0.5, 0, 0.3332]], "relaxed_in": "r²SCAN", "starting_structure": "a calculated one from the Alexandria database"}, "values": {"sites": {"Ir1": {"isomer_shift_mm_per_s": 0.94, "quadrupole_splitting_mm_per_s": -0.1, "Vzz_1e21_V_per_m2": -0.65, "asymmetry": 0.54, "Vzz_axis": "along b"}, "Ir2": {"isomer_shift_mm_per_s": 1.05, "quadrupole_splitting_mm_per_s": 0.06}, "Ir3": {"isomer_shift_mm_per_s": 0.92, "quadrupole_splitting_mm_per_s": 0.11}}, "mean_isomer_shift_mm_per_s": 0.98}, "ground_state": {"method": "r²SCAN", "program": "dft", "energy_above_hull_meV_per_atom": 12, "magnetic_order": "none"}, "notes_on_the_results": {"notes": ["The parameters are for atoms at rest. Velocities are for the γ ray of 73 keV. The splitting has the sign of eQVzz, for the ground level's tabulated quadrupole moment Q of +751 mb (Stone, IAEA, INDC(NDS)-0833, 2021). A site's number counts its element's sites in the structure's order.", "At Ir1, a coarser mesh of k-points changes the quadrupole splitting by 0.01 mm/s.", "At Ir2, a coarser mesh of k-points changes the quadrupole splitting by 0.04 mm/s.", "So its gradient, in 10²¹ V/m², isn't given as a value: Vzz = +0.36 along b and η = 0.67.", "At Ir3, a coarser mesh of k-points changes the quadrupole splitting by 0.03 mm/s.", "So its gradient, in 10²¹ V/m², isn't given as a value: Vzz = +0.71 along b and η = 0.43.", "By Löwdin's projections in the DFT code, Ir1's d orbitals hold 7.90 electrons, and dxy + dx²−y² − (dxz + dyz)/2 − dz² is +0.03, with z along the axis of Vzz; Ir2's d orbitals hold 7.91 electrons, and dxy + dx²−y² − (dxz + dyz)/2 − dz² is +0.01, with z along the axis of Vzz; Ir3's d orbitals hold 7.92 electrons, and dxy + dx²−y² − (dxz + dyz)/2 − dz² is 0.00, with z along the axis of Vzz. These counts move charge from anions to cations, so they compare only between sites with like neighbours, and to about 0.03 electron. A positive imbalance makes Vzz more positive, but uneven p orbitals, which aren't counted, often outweigh it.", "The isomer shift is against Ir metal, from the density at the nucleus by a straight line that is fitted to the measured shifts of 7 sites. So few sites make the known error itself unsure, and five of them are complex ions, which we calculated in salts of our own choice."]}, "run_times": {"this_property": ["r²SCAN single point with electric field gradients (12 atoms, 1,080 k-points): 2.9 min on 4 vCPUs (Intel Xeon).", "r²SCAN single point with electric field gradients on a coarser k-mesh as a check (12 atoms, 540 k-points): 1.9 min on 4 vCPUs (Intel Xeon).", "r²SCAN single point (12 atoms, 540 k-points): 16 s on 16 vCPUs (AMD EPYC).", "Together these used 23 vCPU-minutes."]}}